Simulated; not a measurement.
{"material": "ZnO with Ti on 2.08% of the cation sites and compensating vacancies on 2.08% of the cation sites, stress-free", "series": ["ZnO with 1 X on cation sites and 1 cation vacancy, in a cell of 48 formula units, stress-free: the element X changes", "ZnO with n Ti on cation sites and n cation vacancies, in a cell of 48 formula units, stress-free: the number n changes"], "method": "Plane-wave PAW DFT in our DFT code, with static nuclei, in a neutral periodic cell of 48 formula units, Zn46TiO48. Structures were searched with the learned potential PET-MAD, which also proposed the steps, and relaxed on r²SCAN+rVV10's forces at the k-point (¼, ¼, ¼). Values in r²SCAN, PBEsol and LDA are each relaxed again in that functional, on its own lattice, and HSE06's are single points on the r²SCAN+rVV10 structures. Energies, gaps and charges are taken on four k-points that include Γ, after a search for lower electronic states, which also tries spin in the main method, and in the others if the gap is narrow. A gap is between the last filled and the first empty level there, a defect's included. The smooth cutoff is centred at 570 eV, or 510 eV in HSE06. The cell's size and c/a are free, and it keeps its hexagonal or cubic shape. The cations are in one fixed quasi-random arrangement. Coordinations are Hoppe's effective ones, with their weighted bond lengths. PET-MAD tried each compensating vacancy or guest anion on each site in turn, separately in each stress-free phase. The layered structure is the wurtzite's own cell, relaxed with each column's mean buckling held at zero, so it needn't be a minimum. Rock salt and zinc blende have a quasi-random arrangement of their own. Two cells' levels are lined up by the mean electrostatic potential at their O atoms. There is no vibrational, surface or interface energy.", "known_errors": ["The checks against measurements give mean differences, for r²SCAN+rVV10 unless another method is named. Our marks were set beforehand. A value's is in brackets, and changes between compositions or stresses have to be within 50% of their size, with 80% going the right way.", "The lattice constant a, against AlScN and GaScN films: 0.8% off on 13 values (mark 1%); the changes are 31% off; 9 of 9 go the right way. This met our marks.", "The ratio c/a, against AlScN, AlBN, GaScN and ZnMgO films: 0.9% off on 20 values (mark 1.5%); the changes are 33% off; 12 of 12 go the right way. This met our marks.", "The HSE06 gap, against AlScN, AlBN, AlYN and ZnMgO films: 12% off on 13 values (mark 10%); the changes are 39% off; 7 of 8 go the right way. This missed our marks.", "The dopant's share past which rock salt is lower than wurtzite, against where it first appears in films: 33% off on 4 values (mark 25%). This missed our marks. It's 49% against 35 to 40% in AlScN, 37% against 58% in ZnMgO, and 19% against 30% in AlCrN.", "Other dopants weren't checked, nor the effects of vacancies or strain.", "VASP's r²SCAN+rVV10 differs by 1% on 7 energies (of 339 meV per formula unit on average).", "In undoped crystals, on 33 energies (of 350 meV per formula unit on average), the differences from the RPA are 3% for r²SCAN+rVV10, 5% for r²SCAN, 9% for PBEsol, 6% for LDA and 4% for HSE06.", "A doped cell's stress-free phases are searched twice, the second time harder. So a lower form may remain.", "Another quasi-random arrangement of the dopants changed 36 energies between phases by 5% on average, and 27 meV per formula unit at most."], "energy_over_the_wurtzite_phase_meV_per_formula_unit": {"layered hexagonal (held flat)": {"r²SCAN+rVV10": 88.2, "r²SCAN": 99.4, "PBEsol": 102.5, "LDA": 103.1, "HSE06": 111.1, "methods_agree_on_the_sign": "yes"}, "rock salt": {"r²SCAN+rVV10": 113.9, "r²SCAN": 167.5, "PBEsol": 186.1, "LDA": 174.5, "HSE06": 222.9, "methods_agree_on_the_sign": "yes"}, "zinc blende": {"r²SCAN+rVV10": 19.4, "r²SCAN": 20.0, "PBEsol": 15.7, "LDA": 14.9, "HSE06": 25.0, "methods_agree_on_the_sign": "yes"}}, "lowest_of_these": {"r²SCAN+rVV10": "wurtzite", "r²SCAN": "wurtzite", "PBEsol": "wurtzite", "LDA": "wurtzite", "HSE06": "wurtzite"}, "changes": {"from": "ZnO, stress-free", "the layered hexagonal (held flat) phase's energy over the wurtzite phase's, in meV per formula unit": {"r²SCAN+rVV10": -19.4, "r²SCAN": -19.4, "PBEsol": -19.2, "LDA": -21.3, "HSE06": -20.1, "methods_agree_on_the_sign": "yes"}, "the rock salt phase's energy over the wurtzite phase's, in meV per formula unit": {"r²SCAN+rVV10": -37.8, "r²SCAN": -38.4, "PBEsol": -38.1, "LDA": -42.2, "HSE06": -40.5, "methods_agree_on_the_sign": "yes"}, "the zinc blende phase's energy over the wurtzite phase's, in meV per formula unit": {"r²SCAN+rVV10": 2.0, "r²SCAN": 2.0, "PBEsol": 1.7, "LDA": 1.7, "HSE06": 2.1, "methods_agree_on_the_sign": "too close to tell"}, "the wurtzite phase's gap, in eV": {"r²SCAN+rVV10": -0.01, "r²SCAN": -0.03, "PBEsol": -0.01, "LDA": -0.01, "HSE06": -0.08, "methods_agree_on_the_sign": "too close to tell"}, "the wurtzite phase's last filled and first empty levels, in eV": {"HSE06": [0.19, 0.11]}}, "phases": {"wurtzite": {"search": "PET-MAD relaxed 91 starts, of which 91 kept this phase, and r²SCAN+rVV10 refined 13.", "r²SCAN+rVV10": {"a_A": 3.229, "c_A": 5.195, "c_over_a": 1.609, "mean_u": 0.3802, "least_and_most_buckling_of_a_column_A": [0.47, 0.68], "volume_per_cation_site_A3": 23.45, "by_element": {"Zn": {"coordination": 4.0, "bond_A": 1.964, "bader_charge_e": 1.29}, "Ti": {"coordination": 3.9, "bond_A": 1.831, "bader_charge_e": 2.22}, "O": {"coordination": 3.9, "bond_A": 1.96, "bader_charge_e": -1.28}}}, "r²SCAN": {"a_A": 3.24, "c_A": 5.212}, "PBEsol": {"a_A": 3.233, "c_A": 5.213}, "LDA": {"a_A": 3.191, "c_A": 5.153}, "gap_eV": {"r²SCAN+rVV10": 1.2, "r²SCAN": 1.23, "PBEsol": 0.71, "LDA": 0.8, "HSE06": 2.49}, "lowest_sites_found": [{"what": "cation vacancy", "bonded_sites": ["O", "O", "O", "O"], "nearest_dopant_A": 3.2}]}, "layered hexagonal (held flat)": {"r²SCAN+rVV10": {"a_A": 3.414, "c_A": 4.445, "c_over_a": 1.302, "mean_u": 0.5, "least_and_most_buckling_of_a_column_A": [0.0, 0.0], "volume_per_cation_site_A3": 22.43, "by_element": {"Zn": {"coordination": 4.4, "bond_A": 2.019, "bader_charge_e": 1.31}, "Ti": {"coordination": 4.5, "bond_A": 1.89, "bader_charge_e": 2.26}, "O": {"coordination": 4.3, "bond_A": 2.015, "bader_charge_e": -1.3}}}, "r²SCAN": {"a_A": 3.42, "c_A": 4.471}, "PBEsol": {"a_A": 3.412, "c_A": 4.485}, "LDA": {"a_A": 3.372, "c_A": 4.422}, "gap_eV": {"r²SCAN+rVV10": 1.25, "r²SCAN": 1.3, "PBEsol": 0.78, "LDA": 0.88, "HSE06": 2.56}, "last_filled_and_first_empty_levels'_shifts_from_the_wurtzite_phase_eV": {"HSE06": [-0.02, 0.04]}}, "rock salt": {"search": "PET-MAD relaxed 91 starts, of which 91 kept this phase, and r²SCAN+rVV10 refined 10.", "r²SCAN+rVV10": {"a_A": 4.253, "volume_per_cation_site_A3": 19.24, "by_element": {"Zn": {"coordination": 5.9, "bond_A": 2.124, "bader_charge_e": 1.34}, "Ti": {"coordination": 6.0, "bond_A": 1.975, "bader_charge_e": 2.33}, "O": {"coordination": 5.8, "bond_A": 2.12, "bader_charge_e": -1.33}}}, "r²SCAN": {"a_A": 4.267}, "PBEsol": {"a_A": 4.264}, "LDA": {"a_A": 4.212}, "gap_eV": {"r²SCAN+rVV10": 1.62, "r²SCAN": 1.61, "PBEsol": 0.93, "LDA": 1.15, "HSE06": 2.84}, "last_filled_and_first_empty_levels'_shifts_from_the_wurtzite_phase_eV": {"HSE06": [-0.1, 0.25]}, "lowest_sites_found": [{"what": "cation vacancy", "bonded_sites": ["O", "O", "O", "O", "O", "O"], "nearest_dopant_A": 4.3}]}, "zinc blende": {"search": "PET-MAD relaxed 91 starts, of which 91 kept this phase, and r²SCAN+rVV10 refined 5.", "r²SCAN+rVV10": {"a_A": 4.542, "volume_per_cation_site_A3": 23.42, "by_element": {"Zn": {"coordination": 4.0, "bond_A": 1.963, "bader_charge_e": 1.28}, "Ti": {"coordination": 3.9, "bond_A": 1.83, "bader_charge_e": 2.21}, "O": {"coordination": 3.9, "bond_A": 1.959, "bader_charge_e": -1.27}}}, "r²SCAN": {"a_A": 4.556}, "PBEsol": {"a_A": 4.551}, "LDA": {"a_A": 4.493}, "gap_eV": {"r²SCAN+rVV10": 1.06, "r²SCAN": 1.1, "PBEsol": 0.59, "LDA": 0.68, "HSE06": 2.33}, "last_filled_and_first_empty_levels'_shifts_from_the_wurtzite_phase_eV": {"HSE06": [0.06, -0.11]}, "lowest_sites_found": [{"what": "cation vacancy", "bonded_sites": ["O", "O", "O", "O"], "nearest_dopant_A": 3.2}]}}, "r²SCAN+rVV10_structure_of_the_wurtzite_phase": {"cell_A": [[9.687, 0.0, 0.0], [0.0, 11.185, 0.0], [0.0, 0.0, 10.39]], "fractional_positions": {"Zn": "0.9984 0.0005 0.9992; 0.1662 0.2499 0.0018; 0.9985 0.1673 0.2496; 0.1668 0.4185 0.2501; 0.9846 0.0043 0.5019; 0.1636 0.2525 0.5022; 0.9987 0.1677 0.7506; 0.1672 0.4159 0.7520; 0.0000 0.5002 0.0007; 0.1663 0.7499 0.0027; 0.9970 0.6673 0.2511; 0.1628 0.9173 0.2480; 0.0008 0.4985 0.5006; 0.1644 0.7476 0.5003; 0.0006 0.6659 0.7502; 0.1618 0.9147 0.7539; 0.3339 0.9992 0.0044; 0.5024 0.2504 0.9996; 0.3349 0.1688 0.2447; 0.5009 0.4162 0.2509; 0.5091 0.2514 0.5008; 0.3354 0.1698 0.7545; 0.5007 0.4175 0.7503; 0.3337 0.5000 0.0013; 0.5005 0.7493 0.0019; 0.3341 0.6672 0.2514; 0.5061 0.9181 0.2473; 0.3331 0.5016 0.5019; 0.5028 0.7472 0.5011; 0.3328 0.6662 0.7525; 0.5077 0.9136 0.7514; 0.6682 0.0009 0.9900; 0.8328 0.2508 0.9985; 0.6686 0.1635 0.2521; 0.8335 0.4152 0.2506; 0.8297 0.2470 0.4981; 0.6683 0.1651 0.7437; 0.8336 0.4173 0.7491; 0.6671 0.4998 0.0003; 0.8336 0.7501 0.9976; 0.6686 0.6662 0.2494; 0.8303 0.9174 0.2500; 0.6675 0.4980 0.4985; 0.8326 0.7508 0.5001; 0.6673 0.6663 0.7496; 0.8308 0.9173 0.7438", "Ti": "0.3353 0.9996 0.4996", "O": "0.0010 0.0016 0.1885; 0.1676 0.2507 0.1922; 0.0028 0.1679 0.4397; 0.1691 0.4154 0.4402; 0.0027 0.0012 0.6901; 0.1690 0.2484 0.6905; 0.0011 0.1674 0.9398; 0.1673 0.4160 0.9415; 0.0002 0.5004 0.1904; 0.1663 0.7512 0.1933; 0.0025 0.6640 0.4405; 0.1761 0.9238 0.4460; 0.0023 0.4994 0.6906; 0.1677 0.7514 0.6895; 0.0020 0.6665 0.9398; 0.1682 0.9171 0.9409; 0.3329 0.0001 0.1951; 0.4999 0.2503 0.1891; 0.3336 0.1575 0.4429; 0.4969 0.4179 0.4406; 0.3334 0.9990 0.6788; 0.4980 0.2509 0.6896; 0.3334 0.1651 0.9415; 0.4996 0.4172 0.9400; 0.3341 0.5009 0.1910; 0.5006 0.7506 0.1921; 0.3323 0.6679 0.4413; 0.4730 0.9126 0.4374; 0.3327 0.5003 0.6916; 0.4985 0.7488 0.6898; 0.3326 0.6669 0.9419; 0.4963 0.9153 0.9414; 0.6668 0.0000 0.1821; 0.8345 0.2502 0.1874; 0.6662 0.1771 0.4336; 0.8354 0.4175 0.4400; 0.6657 0.0001 0.7070; 0.8353 0.2518 0.6888; 0.6670 0.1696 0.9377; 0.8339 0.4180 0.9390; 0.6669 0.4994 0.1901; 0.8329 0.7489 0.1864; 0.6660 0.6656 0.4396; 0.8526 0.9049 0.4302; 0.6665 0.4999 0.6888; 0.8346 0.7479 0.6904; 0.6657 0.6663 0.9393; 0.8364 0.9154 0.9377"}}, "run_times": ["one phase's search with PET-MAD, and its r²SCAN+rVV10 relaxations in our DFT code, 6 runs (95 atoms): 249 to 637 s each on 8 vCPUs (AMD EPYC, Intel Xeon).", "one route's r²SCAN+rVV10 relaxations and elastic bands in our DFT code, with starts and steps from PET-MAD (95 atoms): 727 s on 8 vCPUs (AMD EPYC).", "r²SCAN+rVV10 single points in our DFT code, with a search for lower electronic states and Bader charges (95 atoms): 1,313 s on 8 vCPUs (Intel Xeon).", "the phases, bands and saddle relaxed again in r²SCAN, in our DFT code, with steps from PET-MAD (95 atoms): 743 s on 8 vCPUs (Intel Xeon).", "r²SCAN single points in our DFT code, with a search for lower electronic states (95 atoms): 300 s on 8 vCPUs (Intel Xeon).", "the phases, bands and saddle relaxed again in PBEsol, in our DFT code, with steps from PET-MAD (95 atoms): 391 s on 8 vCPUs (Intel Xeon).", "PBEsol single points in our DFT code, with a search for lower electronic states (95 atoms): 597 s on 8 vCPUs (Intel Xeon).", "the phases, bands and saddle relaxed again in LDA, in our DFT code, with steps from PET-MAD (95 atoms): 580 s on 8 vCPUs (Intel Xeon).", "LDA single points in our DFT code, with a search for lower electronic states (95 atoms): 318 s on 8 vCPUs (Intel Xeon).", "HSE06 single points in our DFT code, with a search for lower electronic states (95 atoms): 45 s on one H100."]}